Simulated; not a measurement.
{"formula": "AuHfN", "space_group": "I4/mmm", "property": "Mössbauer parameters", "of": {"nucleus": "197Au"}, "method": {"name": "r²SCAN", "program": "dft", "known_error": "Those of linear gold(I) were 11 to 38% too small, and those of square-planar gold(III) up to 1.9 mm/s off, most of all where the measured one is near zero."}, "notes": ["Spin–orbit coupling is left out, which can move the gradients at and beside Au and Hf. In our tests it moved some heavy elements' by next to nothing, and Bi's in Bi₂Se₃ by over half.", "The line was fitted to shifts from −1.47 to +2.45 mm/s, so one outside that range may be further off."], "structure": {"cell": {"a": 3.866, "c": 12.982}, "sites": [["Au", "4c", 0, 0.5, 0], ["Hf", "4e", 0, 0, 0.1829], ["N", "4d", 0, 0.5, 0.25]], "relaxed_in": "r²SCAN", "starting_structure": "a calculated one from the Alexandria database"}, "values": {"sites": {"Au": {"isomer_shift_mm_per_s": null, "quadrupole_splitting_mm_per_s": 4.02, "Vzz_1e21_V_per_m2": 37.6, "asymmetry": 0.21, "Vzz_axis": "along c"}}}, "ground_state": {"method": "r²SCAN", "program": "dft", "energy_above_hull_meV_per_atom": 56, "magnetic_order": "none"}, "notes_on_the_results": {"notes": ["The parameters are for atoms at rest. Velocities are for the γ ray of 77.3 keV. The splitting has the sign of eQVzz, for the ground level's tabulated quadrupole moment Q of +547 mb (Stone, IAEA, INDC(NDS)-0833, 2021).", "At Au the isomer shift comes out as +3.65 mm/s.", "By Löwdin's projections in the DFT code, Au's d orbitals hold 9.66 electrons, and dxy + dx²−y² − (dxz + dyz)/2 − dz² is −0.01, with z along the axis of Vzz. These counts move charge from anions to cations, so they compare only between sites with like neighbours, and to about 0.03 electron. A positive imbalance makes Vzz more positive, but uneven p orbitals, which aren't counted, often outweigh it.", "The isomer shift is against a source in Pt, from the density at the nucleus by a straight line that is fitted to the measured shifts of 12 sites. It misses those by nearly a fifth of their range, so the shift isn't given as a value."]}, "run_times": {"this_property": ["r²SCAN single point with electric field gradients (6 atoms, 3,969 k-points): 47 s on 4 vCPUs (Intel Xeon).", "r²SCAN single point with electric field gradients on a coarser k-mesh as a check (6 atoms, 1,944 k-points): 18 s on 4 vCPUs (Intel Xeon).", "r²SCAN single point (6 atoms, 972 k-points): 24 s on 4 vCPUs (Intel Xeon).", "Together these used 5.9 vCPU-minutes."]}}